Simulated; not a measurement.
{"material": "amorphous SiO₂/largely crystalline HfO₂ with an oxide layer of 50% Ba and 50% Ca", "family": "dipole layers between amorphous silica and largely crystalline hafnia", "design": {"dopant": "Ca", "codopant": "Ba", "share": 50}, "added_cations_1e14_per_cm2": {"Ba": 3.63, "Ca": 3.63}, "method": "Learned potentials made this structure. NEP89 quenched the two films, and PET-MAD relaxed them, and then, with every mass set to 25 u, melted the middle of the stack at 5000 K, held it at 3200 K for 4.5 ps, cooled it to 1400 K in 9 ps and then to 100 K, and relaxed it. r²SCAN at 500 eV (PAW, Γ point, dipole correction) then relaxed it for up to 12 steps, towards 0.12 eV/Å. Atoms tagged 0 stayed where the potentials put them, and those tagged 2 moved as one body. The undoped stacks' and crystalline oxides' values were calculated beforehand in the DFT code, with the same PAW files. A threshold shift is the vacuum step of a blank, which is the same stack with a layer of HfO₂, less this stack's.", "check_against_measurements": "This method missed its check: for six elements, differences between mean shifts were 0.32 V off, where 0.25 was allowed and predicting no change gives 0.44. That supports a large change's direction, and not its size. The other quantities are unchecked. No measured shift was compared for Ba. No measured shift was compared for Ca.", "limits": "There is no silicon channel, gate metal or fixed charge, and the layer was put at the interface by hand. The potentials have no explicit long-range electrostatics. PET-MAD's energies favour large dipoles more than r²SCAN's do, so it probably exaggerates differences between layers. The slab's free faces can set its gap. The melt's height is fixed by an assumed volume for each oxide, which the added thickness mostly repeats.", "note": "This is one small glass. Its step scatters from glass to glass by 0.6 to 1.2 V, depending on the layer, so only the mean of many is a prediction. A state's shares are as the DFT code divides it among the atoms, and another division would give other shares.", "zero_of_the_shifts": "The blank only adds HfO₂ to HfO₂, which should shift nothing, yet its vacuum step lies 0.26 ± 0.05 V from that of the stack with no layer, for an unknown cause. So the zero of these shifts is unsure by about that much, and those from the blank were mostly more negative than the measured ones.", "threshold_shift_of_all_cells_V": {"mean": -1.093, "standard_error": 0.077, "cells": 128, "mean_from_the_stack_with_no_layer": -0.828}, "r2SCAN": {"vacuum_step_hafnia_less_silica_eV": 0.248, "slab_gap_eV": 3.647, "highest_filled_state_shares": {"O": 0.88, "Si": 0.01, "Hf": 0.01, "Ca": 0.04, "Ba": 0.06}, "lowest_empty_state_shares": {"O": 0.72, "Si": 0.18, "Hf": 0.01, "Ca": 0.04, "Ba": 0.05}, "threshold_shift_V": -1.543, "largest_force_left_eV_per_angstrom": 0.108, "dopants": {"Ba": {"effective_coordination_number": 4.08, "oxygen_bond_angstrom": 2.597, "share_of_its_oxygens_on_Si": 0.59, "share_of_its_oxygens_on_Hf": 0.47}, "Ca": {"effective_coordination_number": 4.18, "oxygen_bond_angstrom": 2.277, "share_of_its_oxygens_on_Si": 0.36, "share_of_its_oxygens_on_Hf": 0.55}}, "Si_O_Si_bridges": 43, "oxygens_on_one_Si": 10, "O_O_bonds": 0}, "structure_from_the_learned_potentials": {"cell_angstrom": [10.5, 10.5, 29.0], "elements": "O O Si O O O O Si O O O Si O O O Si O Si Si O O O O O O O Si O Si Si O O O Si O O Si O Si O Si O O O O Si O O Si O Si O O O O Si O O Si O O Si Si O O Si Si O Si Si O O O O Hf O O O O O O O O O Hf Hf O Hf Hf O O Hf O Hf O O O Hf O Hf Hf O O O O O O Hf Hf O O O Hf Hf O O Hf O Hf O O Hf O O O Hf O O O O Hf Hf O Hf O O O Hf O O O O Hf Hf Ca Ca Ca Ba O O O O O Ca O Ba Ba O Ba O", "tags": "1000100110000110010010110010011010101111100110011111001110000100111100112212111222122212111221121121212122212211121212112222122111122211211121211111111111111111", "positions_angstrom": [[6.377, 9.119, 9.879], [10.329, 9.98, 5.424], [3.38, 1.358, 6.127], [6.757, 5.049, 8.321], [0.539, 9.008, 9.938], [6.169, 8.656, 5.624], [4.841, 9.188, 7.806], [2.83, 9.852, 11.519], [2.749, 6.268, 16.561], [3.032, 5.545, 5.199], [8.821, 7.913, 5.5], [7.364, 7.682, 6.167], [7.902, 3.769, 6.352], [8.223, 7.309, 10.25], [2.927, 2.465, 10.141], [0.332, 0.782, 6.242], [10.494, 8.426, 7.532], [4.132, 2.143, 9.102], [10.331, 9.633, 8.622], [9.469, 2.91, 8.348], [8.516, 2.855, 12.356], [4.723, 3.605, 8.948], [4.877, 5.918, 10.186], [5.094, 0.895, 9.553], [10.488, 4.592, 6.644], [1.016, 7.548, 5.233], [10.17, 3.69, 9.612], [3.54, 8.05, 5.861], [9.413, 3.357, 6.788], [2.29, 5.28, 15.351], [2.242, 2.491, 12.621], [0.295, 0.471, 7.846], [0.33, 2.668, 10.701], [10.304, 8.426, 5.902], [3.326, 5.537, 14.123], [1.853, 0.997, 5.807], [0.332, 8.508, 11.489], [0.75, 5.336, 14.879], [3.197, 1.493, 13.587], [6.503, 3.903, 13.65], [1.752, 2.029, 11.121], [9.912, 2.078, 5.92], [6.963, 6.157, 5.864], [6.559, 4.024, 10.887], [0.955, 4.599, 9.135], [3.625, 4.202, 5.965], [1.872, 6.428, 7.364], [10.448, 6.876, 11.492], [7.707, 8.461, 9.226], [3.77, 9.322, 10.316], [5.749, 4.73, 9.615], [1.947, 8.555, 12.042], [3.558, 1.579, 7.734], [3.666, 2.724, 5.276], [6.836, 1.229, 14.545], [5.005, 9.769, 9.328], [3.671, 0.161, 12.666], [4.324, 0.111, 5.66], [2.386, 6.914, 5.881], [5.187, 4.408, 6.333], [7.48, 7.823, 7.767], [8.999, 6.175, 11.102], [4.714, 9.126, 6.205], [2.556, 3.998, 7.189], [9.903, 9.324, 12.457], [7.451, 4.021, 12.274], [6.045, 2.632, 14.647], [2.306, 0.959, 14.772], [6.7, 4.818, 6.71], [1.29, 4.928, 7.6], [9.225, 4.825, 10.231], [8.758, 9.707, 9.073], [6.323, 5.776, 23.737], [1.073, 8.53, 21.976], [2.742, 3.647, 18.104], [1.065, 5.802, 21.785], [9.743, 8.748, 16.262], [8.732, 1.77, 17.802], [4.641, 4.819, 18.047], [4.577, 8.532, 21.964], [4.576, 0.557, 21.779], [6.324, 0.526, 23.732], [8.057, 7.172, 17.944], [2.821, 5.778, 23.731], [9.826, 9.65, 22.274], [8.071, 1.813, 23.369], [0.818, 4.544, 18.133], [8.072, 7.062, 23.366], [1.043, 0.515, 19.637], [1.316, 2.106, 18.398], [0.697, 7.09, 17.857], [4.573, 1.815, 23.363], [4.572, 3.281, 21.974], [4.744, 0.673, 19.622], [8.069, 4.391, 18.176], [9.823, 8.215, 23.801], [2.663, 7.13, 19.646], [8.17, 0.701, 19.629], [6.321, 8.217, 23.788], [4.506, 6.134, 19.633], [4.573, 7.067, 23.358], [2.843, 8.931, 15.914], [6.321, 2.967, 23.798], [6.258, 4.611, 20.071], [1.069, 3.278, 21.973], [9.82, 5.773, 23.737], [8.079, 8.527, 21.976], [9.792, 8.52, 18.32], [9.818, 4.397, 22.266], [9.82, 2.965, 23.794], [6.302, 7.138, 19.8], [9.754, 4.605, 20.18], [8.004, 5.957, 19.62], [2.82, 4.398, 22.266], [9.839, 9.834, 20.084], [2.826, 8.216, 23.787], [2.532, 8.02, 17.61], [9.826, 0.524, 23.745], [9.86, 3.2, 18.692], [2.78, 4.591, 20.006], [2.82, 2.966, 23.793], [2.826, 9.649, 22.262], [8.078, 0.551, 21.788], [4.574, 5.802, 21.781], [9.736, 7.114, 19.903], [1.071, 1.813, 23.365], [2.827, 0.525, 23.73], [6.052, 3.228, 16.174], [8.069, 9.766, 18.223], [6.353, 9.897, 20.132], [6.175, 3.453, 18.281], [6.323, 4.398, 22.268], [8.069, 3.274, 21.974], [1.07, 7.064, 23.365], [9.847, 1.855, 20.135], [6.52, 1.906, 19.525], [8.07, 5.801, 21.784], [0.946, 5.99, 19.62], [4.211, 2.323, 18.552], [2.899, 10.368, 20.115], [1.068, 0.555, 21.784], [6.354, 8.693, 16.171], [6.33, 9.65, 22.263], [6.332, 8.592, 18.214], [8.19, 0.052, 16.102], [0.84, 9.634, 14.856], [8.556, 0.71, 12.872], [9.168, 6.46, 15.659], [4.959, 10.169, 17.955], [4.549, 7.513, 18.029], [9.748, 0.673, 14.653], [1.122, 9.594, 18.221], [2.592, 3.798, 16.082], [4.624, 10.189, 15.76], [4.512, 2.246, 14.115], [2.933, 5.769, 11.646], [5.219, 6.21, 15.744], [1.676, 0.428, 11.095], [0.363, 2.716, 15.093], [8.15, 5.584, 12.377]]}, "structure_after_r2SCAN": {"cell_angstrom": [10.5, 10.5, 29.0], "elements": "O O Si O O O O Si O O O Si O O O Si O Si Si O O O O O O O Si O Si Si O O O Si O O Si O Si O Si O O O O Si O O Si O Si O O O O Si O O Si O O Si Si O O Si Si O Si Si O O O O Hf O O O O O O O O O Hf Hf O Hf Hf O O Hf O Hf O O O Hf O Hf Hf O O O O O O Hf Hf O O O Hf Hf O O Hf O Hf O O Hf O O O Hf O O O O Hf Hf O Hf O O O Hf O O O O Hf Hf Ca Ca Ca Ba O O O O O Ca O Ba Ba O Ba O", "tags": "1000100110000110010010110010011010101111100110011111001110000100111100112212111222122212111221121121212122212211121212112222122111122211211121211111111111111111", "positions_angstrom": [[6.376, 9.163, 9.865], [10.329, 9.98, 5.424], [3.38, 1.358, 6.127], [6.757, 5.049, 8.321], [0.569, 8.957, 9.875], [6.169, 8.656, 5.624], [4.841, 9.188, 7.806], [2.778, 9.853, 11.469], [2.548, 6.178, 16.16], [3.032, 5.545, 5.199], [8.821, 7.913, 5.5], [7.364, 7.682, 6.167], [7.902, 3.769, 6.352], [8.194, 7.342, 10.235], [2.868, 2.51, 10.088], [0.332, 0.782, 6.242], [10.494, 8.426, 7.532], [4.109, 2.159, 9.109], [10.331, 9.633, 8.622], [9.469, 2.91, 8.348], [8.544, 2.942, 12.241], [4.723, 3.605, 8.948], [4.851, 5.982, 10.07], [5.05, 0.899, 9.577], [10.488, 4.592, 6.644], [1.016, 7.548, 5.233], [10.134, 3.712, 9.599], [3.54, 8.05, 5.861], [9.413, 3.357, 6.788], [2.176, 5.246, 14.881], [2.063, 2.483, 12.53], [0.295, 0.471, 7.846], [0.254, 2.631, 10.621], [10.304, 8.426, 5.902], [3.285, 5.562, 13.732], [1.853, 0.997, 5.807], [0.302, 8.495, 11.424], [0.681, 5.32, 14.287], [3.044, 1.555, 13.502], [6.459, 3.938, 13.497], [1.681, 2.018, 11.03], [9.912, 2.078, 5.92], [6.963, 6.157, 5.864], [6.553, 4.072, 10.812], [0.945, 4.604, 9.131], [3.625, 4.202, 5.965], [1.872, 6.428, 7.364], [10.444, 6.867, 11.414], [7.694, 8.487, 9.216], [3.75, 9.291, 10.298], [5.721, 4.769, 9.581], [1.886, 8.575, 12.001], [3.558, 1.579, 7.734], [3.666, 2.724, 5.276], [6.659, 1.2, 14.077], [4.98, 9.772, 9.332], [3.568, 0.189, 12.615], [4.324, 0.111, 5.66], [2.386, 6.914, 5.881], [5.187, 4.408, 6.333], [7.48, 7.823, 7.767], [8.983, 6.203, 11.056], [4.714, 9.126, 6.205], [2.556, 3.998, 7.189], [9.796, 9.318, 12.285], [7.44, 4.066, 12.182], [5.917, 2.599, 14.342], [2.197, 0.985, 14.69], [6.7, 4.818, 6.71], [1.29, 4.928, 7.6], [9.195, 4.876, 10.152], [8.759, 9.725, 9.062], [6.086, 5.754, 23.238], [0.836, 8.508, 21.478], [2.531, 3.63, 17.61], [0.827, 5.78, 21.287], [9.476, 8.71, 15.791], [8.506, 1.74, 17.331], [4.432, 4.799, 17.586], [4.34, 8.51, 21.466], [4.338, 0.535, 21.281], [6.086, 0.504, 23.234], [7.812, 7.15, 17.476], [2.583, 5.755, 23.232], [9.588, 9.628, 21.776], [7.834, 1.791, 22.871], [0.566, 4.505, 17.582], [7.834, 7.04, 22.868], [0.821, 0.478, 19.131], [1.099, 2.09, 17.933], [0.441, 7.056, 17.355], [4.336, 1.793, 22.865], [4.334, 3.258, 21.476], [4.502, 0.641, 19.138], [7.838, 4.365, 17.725], [9.585, 8.193, 23.303], [2.406, 7.101, 19.159], [7.942, 0.678, 19.152], [6.083, 8.195, 23.29], [4.265, 6.118, 19.16], [4.335, 7.045, 22.86], [2.641, 8.805, 15.425], [6.083, 2.945, 23.3], [6.029, 4.604, 19.615], [0.831, 3.256, 21.475], [9.583, 5.751, 23.238], [7.842, 8.505, 21.478], [9.544, 8.497, 17.854], [9.581, 4.375, 21.768], [9.582, 2.943, 23.296], [6.068, 7.114, 19.327], [9.54, 4.586, 19.682], [7.773, 5.936, 19.143], [2.582, 4.376, 21.768], [9.618, 9.811, 19.578], [2.589, 8.194, 23.289], [2.302, 7.962, 17.14], [9.589, 0.502, 23.247], [9.636, 3.162, 18.226], [2.521, 4.574, 19.49], [2.583, 2.944, 23.295], [2.588, 9.627, 21.764], [7.841, 0.529, 21.29], [4.337, 5.78, 21.283], [9.506, 7.095, 19.42], [0.834, 1.791, 22.867], [2.59, 0.503, 23.232], [5.915, 3.083, 15.876], [7.835, 9.742, 17.749], [6.112, 9.856, 19.633], [5.944, 3.413, 17.901], [6.086, 4.376, 21.77], [7.832, 3.251, 21.476], [0.832, 7.042, 22.867], [9.614, 1.827, 19.664], [6.287, 1.86, 19.104], [7.833, 5.779, 21.286], [0.702, 5.948, 19.119], [3.974, 2.318, 18.133], [2.661, 10.302, 19.601], [0.831, 0.533, 21.286], [6.129, 8.656, 15.713], [6.092, 9.628, 21.765], [6.1, 8.574, 17.775], [7.956, -0.003, 15.651], [0.647, 9.697, 14.638], [8.428, 0.739, 12.541], [9.098, 6.376, 15.275], [4.745, 10.169, 17.46], [4.317, 7.507, 17.576], [9.578, 0.721, 14.309], [0.875, 9.583, 17.668], [2.43, 3.749, 15.569], [4.403, 10.073, 15.289], [4.372, 2.371, 13.816], [2.759, 5.775, 11.382], [5.125, 6.191, 15.366], [1.662, 0.418, 10.935], [0.078, 2.776, 14.818], [8.131, 5.627, 12.322]]}, "run_times": ["melt and quench of 2 cells with the learned potential PET-MAD, 64 runs (160 atoms): 1,966 to 6,242 s each on 4 vCPUs (AMD EPYC, Intel Xeon).", "r²SCAN relaxation, 128 runs (160 atoms): 118 to 1,112 s each on 16 vCPUs (AMD EPYC, Intel Xeon).", "HSE06 single point, 4 runs (160 atoms): 519 to 1,405 s each on 16 vCPUs (AMD EPYC, Intel Xeon)."]}